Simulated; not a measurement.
{"formula": "RuCd2H6", "space_group": "Fm-3m", "property": "effective masses", "method": {"name": "r²SCAN without spin–orbit coupling or phonons, as the bare bands' conductivity masses, averaged over each edge's carriers at 300 K", "program": "The DFT code and BoltzTraP2 26.3.1"}, "notes": ["The distance to the next band is the least at one k-point, among the states within 0.1 eV of the edge.", "Spin–orbit coupling splits a degenerate valence top, and in our tests on nine cubic crystals made the holes' density-of-states mass 1.8 times lighter.", "Coordinates of k are in the reciprocal axes of the conventional cell.", "The remaining notes are on the crystal's structure and ground state.", "The gap in r²SCAN is typically 20 to 30% too narrow, by our tests."], "caution": "Some of these results are doubtful; see the notes after them.", "structure": {"cell": {"a": 6.875}, "sites": [["Ru", "4a", 0, 0, 0], ["Cd", "8c", 0.25, 0.25, 0.25], ["H", "24e", 0.2437, 0, 0]], "relaxed_in": "r²SCAN", "starting_structure": "a calculated one from the Alexandria database"}, "values": {"electron_mass_mₑ": 1.0, "electron_density_of_states_mass_mₑ": 2.6, "effective_density_of_conduction_states_at_300_K_per_cm3": 1.1e+20, "conduction_bottom_at": "L", "distance_to_the_next_conduction_band_eV": 0.63, "hole_mass_mₑ": 3.4, "hole_density_of_states_mass_mₑ": 20, "effective_density_of_valence_states_at_300_K_per_cm3": 2.2e+21, "valence_top_at": "near k = (0.5, 0, 0)", "distance_to_the_next_valence_band_eV": 0.0}, "ground_state": {"method": "r²SCAN", "program": "dft", "energy_above_hull_meV_per_atom": 8, "magnetic_order": "none"}, "notes_on_the_results": {"notes": ["Two bands meet at the valence top, to within 5 meV.", "HSE06 puts the valence top near k = (0.25, 0.25, 0.25), so the holes' masses may differ from these.", "The remaining notes are on the crystal's structure and ground state.", "The crystal lies 8 meV per atom above another structure of this formula, one from our own calculations in space group R-3."], "on_the_method": {"known_error": "We have no test on bands as narrow as its holes', whose masses depend strongly on the functional, and whose real carriers often hop as small polarons."}}, "run_times": {"this_property": ["r²SCAN single point with band energies, 5 runs (9 atoms, 5×5×5 k-mesh): from 7 s (bands at 35 k-points) to 14 s (bands at 320 k-points) on 4 vCPUs (Intel Xeon), summing to 55 s.", "BoltzTraP2, band interpolation and Boltzmann transport (9 atoms, 4 bands, 451 irreducible k-points): 8 s on 4 vCPUs (AMD EPYC).", "Together these used 4.2 vCPU-minutes."]}}